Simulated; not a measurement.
{"formula": "Ag3Ga2Al2", "space_group": "C2/m", "property": "electric field gradients and quadrupole couplings", "method": {"name": "r²SCAN", "program": "dft", "known_error": "In our tests on 74 crystals, 83 quadrupole couplings of various elements lay typically 10% from the measured ones, and within 25% four times in five, though small ones can be far off."}, "notes": ["The gradients are for atoms at rest. Vzz is the tensor's principal value of largest size. A coupling is the size of eQVzz/h, for the isotope's tabulated quadrupole moment Q (Stone, IAEA, INDC(NDS)-0833, 2021). A site's number counts its element's sites in the structure's order."], "caution": "Some of these results are doubtful; see the notes after them.", "structure": {"cell": {"a": 12.139, "b": 4.402, "c": 5.131, "beta": 114.2}, "sites": [["Ag", "2a", 0, 0, 0], ["Ag", "4i", 0.2585, 0, 0.3365], ["Ga", "4i", 0.1147, 0, 0.6519], ["Al", "4i", 0.3749, 0, 0.9863]], "relaxed_in": "r²SCAN", "starting_structure": "a calculated one from the Alexandria database"}, "values": {"sites": {"Ag1": {"Vzz_1e21_V_per_m2": 6.18, "asymmetry": 0.09}, "Ag2": {"Vzz_1e21_V_per_m2": 4.46, "asymmetry": 0.03}, "Ga": {"Vzz_1e21_V_per_m2": 5.31, "asymmetry": 0.85, "isotope": "69Ga", "quadrupole_coupling_size_MHz": 22.0, "highest_NQR_line_MHz": 12.2}, "Al": {"Vzz_1e21_V_per_m2": 1.88, "asymmetry": 0.41, "Vzz_axis": "at 76° to its shortest bond (to Ag)", "isotope": "27Al", "quadrupole_coupling_size_MHz": 6.68, "highest_NQR_line_MHz": 1.94}}}, "ground_state": {"method": "r²SCAN", "program": "dft", "energy_above_hull_meV_per_atom": 75, "magnetic_order": "none"}, "notes_on_the_results": {"notes": ["By Löwdin's projections, Al's p orbital along the axis of Vzz holds 0.67 electrons, and the two across it 0.80 each on average. These counts move charge from anions to cations, so they compare only between sites with like neighbours, and to about 0.03 electron. In our tests an imbalance of under 0.2 electron followed the gradient poorly.", "At Ag1, Ag2 and Ga, a coarser mesh of k-points may change the gradient by up to a quarter, or by 0.04 × 10²¹ V/m² where it is small.", "Where the asymmetry is near 1, Vzz's sign and axis say little."]}, "run_times": {"this_property": ["r²SCAN single point with electric field gradients, 2 runs (7 atoms): 14 s (1,620 k-points) and 23 s (3,240 k-points) on 16 vCPUs (AMD EPYC).", "r²SCAN single point (7 atoms, 768 k-points): 12 s on 16 vCPUs (AMD EPYC).", "Together these used 13 vCPU-minutes."]}}